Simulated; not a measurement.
{"formula": "AgInMo2O8", "space_group": "P-3m1", "property": "phonon spectrum", "method": {"name": "harmonic phonons by finite displacements in r²SCAN", "program": "Our DFT code for the forces and phonopy 4.13 for the interpolation, with our own scripts for the force constants and sums", "known_error": "In our tests of r²SCAN, 11 of 136 crystals with a measured structure had an imaginary mode, and in 7 crystals whose lowest mode was at 20i to 73i cm⁻¹, VASP's lay within 9 cm⁻¹ of it."}, "notes": ["The force constants are from frozen waves at 4 distinct wavevectors, on a superlattice that is at least 11 Å across.", "The LO–TO splitting is from Born charges and ε∞ found by perturbation theory in our DFT code with r²SCAN.", "The optical frequencies at Γ are without the shift of the longitudinal modes.", "The zone's boundary is listed only where a wave doubles the cell.", "The dispersion's lines are in the reciprocal axes of the conventional cell, and run from Γ up to the wave that doubles the primitive cell. A point with * is interpolated, which is least sure for the lowest branches, and can make a real mode imaginary. At ζ = 0 the longitudinal modes have their shift for that direction.", "A negative frequency is an imaginary one.", "The remaining notes are on the crystal's structure and ground state.", "r²SCAN puts Cu's and Ag's filled d levels too high, so such a compound's gap is typically 0.8 to 1.5 eV too narrow, and can close."], "caution": "Some of these results are doubtful; see the notes after them.", "structure": {"cell": {"a": 5.83, "c": 6.509}, "sites": [["Ag", "1a", 0, 0, 0], ["In", "1b", 0, 0, 0.5], ["Mo", "2d", "1/3", "2/3", 0.21], ["O", "2d", "1/3", "2/3", 0.9472], ["O", "6i", 0.1653, 0.8347, 0.2959]], "relaxed_in": "r²SCAN", "starting_structure": "a calculated one from the Alexandria database"}, "values": {"has_imaginary_modes": true, "most_imaginary_frequency_cm-1": -49, "most_imaginary_at": "Γ", "highest_frequency_cm-1": 985, "optical_frequencies_at_gamma_cm-1": [-49, -49, 54, 54, 77, 108, 108, 118, 119, 135, 135, 159, 192, 192, 227, 295, 295, 308, 308, 323, 341, 341, 342, 342, 347, 767, 767, 815, 815, 904, 941, 972, 977], "highest_longitudinal_frequency_at_gamma_cm-1": 984, "frequencies_at_zone_boundary_cm-1": {"M": [-47, 33, 43, 52, 54, 101, 103, 106, 113, 123, 152, 153, 163, 179, 185, 204, 206, 230, 259, 264, 278, 299, 312, 323, 328, 343, 362, 370, 766, 815, 837, 886, 913, 965, 968, 974], "A": [-9, -9, 33, 33, 68, 68, 74, 76, 99, 99, 111, 119, 122, 122, 148, 205, 205, 232, 283, 283, 306, 306, 327, 327, 345, 360, 360, 364, 769, 769, 812, 812, 937, 963, 968, 985], "L": [29, 52, 55, 61, 74, 79, 87, 101, 116, 125, 154, 156, 158, 176, 186, 192, 206, 221, 257, 279, 280, 299, 304, 320, 336, 344, 353, 365, 771, 811, 856, 882, 900, 958, 967, 974]}, "dispersion_cm-1": {"(ζ, 0, 0)": {"ζ = 0": [-49, -49, 0, 0, 0, 54, 56, 77, 108, 117, 118, 119, 135, 135, 159, 192, 227, 232, 295, 301, 308, 308, 323, 341, 341, 342, 343, 347, 767, 767, 815, 904, 941, 948, 972, 977], "ζ = 1/4*": [-46, 23, 29, 51, 54, 70, 76, 103, 116, 116, 131, 139, 145, 150, 156, 197, 225, 229, 281, 288, 297, 306, 316, 321, 332, 342, 356, 364, 766, 797, 815, 902, 922, 959, 973, 974], "ζ = 1/2": [-47, 33, 43, 52, 54, 101, 103, 106, 113, 123, 152, 153, 163, 179, 185, 204, 206, 230, 259, 264, 278, 299, 312, 323, 328, 343, 362, 370, 766, 815, 837, 886, 913, 965, 968, 974]}, "(ζ, ζ, 0)": {"ζ = 0": [-49, -49, 0, 0, 0, 54, 56, 77, 108, 117, 118, 119, 135, 135, 159, 192, 227, 232, 295, 301, 308, 308, 323, 341, 341, 342, 343, 347, 767, 767, 815, 904, 941, 948, 972, 977], "ζ = 1/3*": [50, 50, 51, 83, 83, 89, 89, 94, 131, 131, 143, 147, 167, 182, 182, 202, 202, 219, 268, 271, 271, 291, 320, 320, 331, 343, 343, 378, 796, 796, 842, 896, 896, 967, 967, 971], "ζ = 1/2": [-47, 33, 43, 52, 54, 101, 103, 106, 113, 123, 152, 153, 163, 179, 185, 204, 206, 230, 259, 264, 278, 299, 312, 323, 328, 343, 362, 370, 766, 815, 837, 886, 913, 965, 968, 974]}, "(0, 0, ζ)": {"ζ = 0": [-49, -49, 0, 0, 0, 54, 54, 77, 108, 108, 118, 125, 135, 135, 159, 192, 192, 235, 295, 295, 308, 308, 341, 341, 342, 342, 347, 363, 767, 767, 815, 815, 941, 956, 972, 984], "ζ = 1/4*": [-33, -33, 21, 21, 47, 59, 59, 77, 104, 104, 118, 121, 129, 129, 153, 199, 199, 234, 287, 287, 312, 312, 327, 327, 346, 355, 355, 364, 768, 768, 814, 814, 939, 959, 971, 985], "ζ = 1/2": [-9, -9, 33, 33, 68, 68, 74, 76, 99, 99, 111, 119, 122, 122, 148, 205, 205, 232, 283, 283, 306, 306, 327, 327, 345, 360, 360, 364, 769, 769, 812, 812, 937, 963, 968, 985]}}, "density_of_states": {"bin_width_cm-1": 50, "percent_of_modes": [6, 12, 15, 9, 7, 9, 13, 6, 0, 0, 0, 0, 0, 0, 0, 4, 5, 3, 3, 8], "percent_imaginary": 1.0}, "mean_frequency_cm-1": null, "zero_point_energy_meV_per_atom": null, "vibrational_entropy_J_per_K_mol_atoms": null, "isochoric_heat_capacity_J_per_K_mol_atoms": null}, "ground_state": {"method": "r²SCAN", "program": "our DFT code", "energy_above_hull_meV_per_atom": 27, "magnetic_order": "none"}, "notes_on_the_results": {"notes": ["There are imaginary modes at 3 of the 4 wavevectors that were calculated. The lowest calculated mode is 49i cm⁻¹ at Γ. It has 86% of its kinetic energy on O and 14% on Mo. O moves furthest. So the crystal would distort at 0 K, unless zero-point motion prevents it. Heat can make such a structure stable, which harmonic phonons can't show.", "The sums over the modes don't count as values, since they need every mode to be real. With every imaginary mode, which is 1.0% of all, taken as a real one of the same size, the sums over the zone give a mean frequency of 345 cm⁻¹, a zero-point energy of 64.1 meV per atom, and at 298 K an entropy of 26.7 and a heat capacity of 19.2 J/(K·mol of atoms). The lowest gap in the spectrum runs from 235 to 257 cm⁻¹.", "The remaining notes are on the crystal's structure and ground state.", "Another structure of this formula, one from the Materials Project in space group C2, lies 7 meV per atom below the crystal."]}, "run_times": {"this_property": ["Our DFT code, r²SCAN single point (12 atoms, 144 k-points): 14 s on 4 vCPUs (Intel Xeon).", "Our DFT code, r²SCAN single point, 41 runs: from 10 s (12 atoms, 144 k-points) to 36 s (24 atoms, 72 k-points) on 16 vCPUs (Intel Xeon), summing to 16 min.", "Our DFT code, r²SCAN DFPT permittivity and Born charges with their ground state (12 atoms, 4×4×4 k-mesh, further k-points of its own for the field's response): 10 s on 16 vCPUs (Intel Xeon).", "phonopy, phonon spectrum and thermal properties from given force constants (12 atoms): 5 s on 4 vCPUs (AMD EPYC).", "phonopy, phonon density of states from given force constants (12 atoms): 2 s on 4 vCPUs (AMD EPYC).", "phonopy, phonon dispersion from given force constants (12 atoms): 2 s on 4 vCPUs (AMD EPYC).", "Together these used 4.2 vCPU-hours."]}}